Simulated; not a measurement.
{"material": "amorphous Si₀.₉Lu₀.₁O₁.₉₅ on GaN", "family": "amorphous insulators on GaN and silicon carbide", "design": {"channel": "GaN", "host": "Si", "guest": "Lu", "share": 0.1, "nitrogen": 0}, "what": "one periodic stack of amorphous Si₀.₉Lu₀.₁O₁.₉₅ and GaN(0001), with two interfaces", "formula": "Ga120Lu4H18N120O87Si36", "method": "Quenched from the melt with the learned potential PET-MAD, and partly relaxed in r²SCAN with the channel's inner planes held. The barriers use this stack's line-up, HSE06 edges for the channel, and dielectric-dependent PBE0 edges for the vibrating glass. The channel is two mirrored halves, whose backs are capped with hydrogen and face each other across a gap.", "check_against_measurements": {"summary": "Barriers for holes were compared with 18 photoemission values from three groups, mostly of simple oxides on GaN. A change of insulator within one group's values was 0.63 eV off, against 1.03 eV for predicting no change, but among the metal oxides alone it was hardly better than predicting no change. Barriers for electrons failed the same check (1.6 eV off, no better than no change), and oxynitrides, the interface's own dipole and the other properties are unchecked.", "properties": {"barrier for holes": {"bar": "missed, with an error in a change of 0.63 eV, where 0.5 was allowed and predicting no change gives 1.03", "least_change_taken_as_resolved": "0.65 eV"}}, "failed": {"barrier for electrons": "an error in a change of 1.63 eV, against a bar of 0.50 and 1.60 for predicting no change"}}, "known_limit": "Against 12 measured cases on GaN and SiC, ten of this method's conduction edges were within about 0.8 eV, as often high as low. MgO's was about 3 eV too low, and that of an oxide of Al and Ti 1.5 eV too high. So a change in the barrier for electrons between insulators was no better than predicting none.", "caveats": ["By our own rule, a cell is partly crystallised if its cations' strongest Bragg peak is over half a perfect crystal's. Glassy ones have 0.15 to 0.4 of it, and some lie between.", "The hybrid's gaps of these glasses can miss those of real films by about 2 eV either way. Silica's is 9.9 eV against a measured 8.9 (Afanas'ev and Stesmans, 2000), and MgO's barriers on GaN are 2.3 eV for holes and 0.1 for electrons, against a measured 1.2 and 2.8 (Supardan and colleagues, 2019)."], "against_photoemission": "This very pair wasn't compared. In the check's SiO₂ on GaN, the barrier for holes is within 0.1 eV of the median of 2 series of measurements (whose values span 1.2 eV). This design may miss by another amount.", "quench_ps": 13.8, "partly_crystallised": false, "strongest_bragg_peak_of_the_cations": 0.24, "barriers_ev": {"electrons": 3.727, "holes": 2.026}, "r2scan_gap_at_one_k_point_ev": 1.914, "largest_force_left_ev_angstrom": 0.109, "structure_from_learned_potential": {"lattice_angstrom": [[9.567, 5.524, 0.0], [-9.567, 5.524, 0.0], [0.0, 0.0, 47.54]], "sites_fractional": [["Ga", 0.0087, 0.5057, 0.5888], ["Ga", 0.1581, 0.8273, 0.5881], ["Ga", 0.0063, 0.0009, 0.5908], ["Ga", 0.1728, 0.3399, 0.5922], ["Ga", 0.3363, 0.6664, 0.5889], ["Ga", 0.3455, 0.1777, 0.5912], ["Ga", 0.511, 0.5059, 0.5915], ["Ga", 0.6716, 0.8384, 0.5891], ["Ga", 0.502, 0.0025, 0.5837], ["Ga", 0.681, 0.3427, 0.5927], ["Ga", 0.8379, 0.6667, 0.5916], ["Ga", 0.8435, 0.1691, 0.5883], ["N", 0.1737, 0.6707, 0.5756], ["N", 0.3324, 0.0014, 0.5775], ["N", 0.1727, 0.1713, 0.579], ["N", 0.3402, 0.4991, 0.577], ["N", 0.5019, 0.8355, 0.5762], ["N", 0.5146, 0.3419, 0.5772], ["N", 0.67, 0.6727, 0.5766], ["N", 0.8419, 0.003, 0.5766], ["N", 0.6719, 0.1682, 0.5768], ["N", 0.8418, 0.5047, 0.5761], ["N", 0.9959, 0.8368, 0.5747], ["N", 0.0097, 0.3372, 0.5755], ["Ga", 0.1671, 0.6666, 0.5349], ["Ga", 0.3316, 0.0004, 0.5351], ["Ga", 0.167, 0.1676, 0.5365], ["Ga", 0.3342, 0.4986, 0.5359], ["Ga", 0.5002, 0.8321, 0.5346], ["Ga", 0.503, 0.3356, 0.5361], ["Ga", 0.6671, 0.6668, 0.5358], ["Ga", 0.835, 0.0002, 0.5354], ["Ga", 0.669, 0.1691, 0.5351], ["Ga", 0.8341, 0.5009, 0.5357], ["Ga", 0.9978, 0.8333, 0.5347], ["Ga", 0.0024, 0.3345, 0.5352], ["N", 0.0, 0.5, 0.5221], ["N", 0.1667, 0.8333, 0.5221], ["N", 0.0, 0.0, 0.5221], ["N", 0.1667, 0.3333, 0.5221], ["N", 0.3333, 0.6667, 0.5221], ["N", 0.3333, 0.1667, 0.5221], ["N", 0.5, 0.5, 0.5221], ["N", 0.6667, 0.8333, 0.5221], ["N", 0.5, 0.0, 0.5221], ["N", 0.6667, 0.3333, 0.5221], ["N", 0.8333, 0.6667, 0.5221], ["N", 0.8333, 0.1667, 0.5221], ["Ga", 0.0, 0.5, 0.4809], ["Ga", 0.1667, 0.8333, 0.4809], ["Ga", 0.0, 0.0, 0.4809], ["Ga", 0.1667, 0.3333, 0.4809], ["Ga", 0.3333, 0.6667, 0.4809], ["Ga", 0.3333, 0.1667, 0.4809], ["Ga", 0.5, 0.5, 0.4809], ["Ga", 0.6667, 0.8333, 0.4809], ["Ga", 0.5, 0.0, 0.4809], ["Ga", 0.6667, 0.3333, 0.4809], ["Ga", 0.8333, 0.6667, 0.4809], ["Ga", 0.8333, 0.1667, 0.4809], ["N", 0.1667, 0.6667, 0.4675], ["N", 0.3333, 1.0, 0.4675], ["N", 0.1667, 0.1667, 0.4675], ["N", 0.3333, 0.5, 0.4675], ["N", 0.5, 0.8333, 0.4675], ["N", 0.5, 0.3333, 0.4675], ["N", 0.6667, 0.6667, 0.4675], ["N", 0.8333, 1.0, 0.4675], ["N", 0.6667, 0.1667, 0.4675], ["N", 0.8333, 0.5, 0.4675], ["N", 0.0, 0.8333, 0.4675], ["N", 1.0, 0.3333, 0.4675], ["Ga", 0.1667, 0.6667, 0.4263], ["Ga", 0.3333, 1.0, 0.4263], ["Ga", 0.1667, 0.1667, 0.4263], ["Ga", 0.3333, 0.5, 0.4263], ["Ga", 0.5, 0.8333, 0.4263], ["Ga", 0.5, 0.3333, 0.4263], ["Ga", 0.6667, 0.6667, 0.4263], ["Ga", 0.8333, 1.0, 0.4263], ["Ga", 0.6667, 0.1667, 0.4263], ["Ga", 0.8333, 0.5, 0.4263], ["Ga", 0.0, 0.8333, 0.4263], ["Ga", 1.0, 0.3333, 0.4263], ["N", 0.0, 0.5, 0.4128], ["N", 0.1667, 0.8333, 0.4128], ["N", 0.0, 0.0, 0.4128], ["N", 0.1667, 0.3333, 0.4128], ["N", 0.3333, 0.6667, 0.4128], ["N", 0.3333, 0.1667, 0.4128], ["N", 0.5, 0.5, 0.4128], ["N", 0.6667, 0.8333, 0.4128], ["N", 0.5, 0.0, 0.4128], ["N", 0.6667, 0.3333, 0.4128], ["N", 0.8333, 0.6667, 0.4128], ["N", 0.8333, 0.1667, 0.4128], ["Ga", 0.0, 0.5, 0.3717], ["Ga", 0.1667, 0.8333, 0.3717], ["Ga", 0.0, 0.0, 0.3717], ["Ga", 0.1667, 0.3333, 0.3717], ["Ga", 0.3333, 0.6667, 0.3717], ["Ga", 0.3333, 0.1667, 0.3717], ["Ga", 0.5, 0.5, 0.3717], ["Ga", 0.6667, 0.8333, 0.3717], ["Ga", 0.5, 0.0, 0.3717], ["Ga", 0.6667, 0.3333, 0.3717], ["Ga", 0.8333, 0.6667, 0.3717], ["Ga", 0.8333, 0.1667, 0.3717], ["N", 0.1667, 0.6667, 0.3582], ["N", 0.3333, 1.0, 0.3582], ["N", 0.1667, 0.1667, 0.3582], ["N", 0.3333, 0.5, 0.3582], ["N", 0.5, 0.8333, 0.3582], ["N", 0.5, 0.3333, 0.3582], ["N", 0.6667, 0.6667, 0.3582], ["N", 0.8333, 1.0, 0.3582], ["N", 0.6667, 0.1667, 0.3582], ["N", 0.8333, 0.5, 0.3582], ["N", 0.0, 0.8333, 0.3582], ["N", 1.0, 0.3333, 0.3582], ["H", 0.3333, 1.0, 0.3367], ["H", 0.1667, 0.1667, 0.3367], ["H", 0.3333, 0.5, 0.3367], ["H", 0.5, 0.8333, 0.3367], ["H", 0.6667, 0.6667, 0.3367], ["H", 0.6667, 0.1667, 0.3367], ["H", 0.8333, 0.5, 0.3367], ["H", 0.0, 0.8333, 0.3367], ["H", 1.0, 0.3333, 0.3367], ["Ga", 0.9985, 0.4982, 0.9962], ["Ga", 0.1647, 0.8357, 0.9975], ["Ga", 0.9988, 0.0003, 0.0003], ["Ga", 0.1751, 0.3501, 0.0009], ["Ga", 0.3263, 0.6531, 0.0007], ["Ga", 0.3326, 0.167, 0.0011], ["Ga", 0.5076, 0.5026, 0.0048], ["Ga", 0.6677, 0.8303, 0.0011], ["Ga", 0.4943, 0.9918, 0.9983], ["Ga", 0.6689, 0.3317, 0.9997], ["Ga", 0.8389, 0.6693, 0.0012], ["Ga", 0.8309, 0.1644, 0.9971], ["N", 0.165, 0.6668, 0.0115], ["N", 0.3317, 0.0003, 0.0128], ["N", 0.168, 0.175, 0.0118], ["N", 0.3435, 0.5013, 0.0169], ["N", 0.4951, 0.8253, 0.0127], ["N", 0.5014, 0.3314, 0.0142], ["N", 0.6724, 0.6673, 0.0153], ["N", 0.8313, 0.0012, 0.013], ["N", 0.6624, 0.1612, 0.012], ["N", 0.8354, 0.4977, 0.0126], ["N", 0.0037, 0.837, 0.0152], ["N", 0.9984, 0.3318, 0.0121], ["Ga", 0.1655, 0.6669, 0.0534], ["Ga", 0.3327, 0.999, 0.054], ["Ga", 0.1666, 0.1679, 0.054], ["Ga", 0.3342, 0.5004, 0.0566], ["Ga", 0.4991, 0.8322, 0.0541], ["Ga", 0.5005, 0.3325, 0.0552], ["Ga", 0.6684, 0.6676, 0.0557], ["Ga", 0.8334, 0.0009, 0.0541], ["Ga", 0.6661, 0.1654, 0.0536], ["Ga", 0.8344, 0.4998, 0.054], ["Ga", 0.0011, 0.834, 0.0549], ["Ga", 0.9988, 0.333, 0.0536], ["N", 0.0, 0.5, 0.0681], ["N", 0.1667, 0.8333, 0.0681], ["N", 0.0, 0.0, 0.0681], ["N", 0.1667, 0.3333, 0.0681], ["N", 0.3333, 0.6667, 0.0681], ["N", 0.3333, 0.1667, 0.0681], ["N", 0.5, 0.5, 0.0681], ["N", 0.6667, 0.8333, 0.0681], ["N", 0.5, 0.0, 0.0681], ["N", 0.6667, 0.3333, 0.0681], ["N", 0.8333, 0.6667, 0.0681], ["N", 0.8333, 0.1667, 0.0681], ["Ga", 0.0, 0.5, 0.1093], ["Ga", 0.1667, 0.8333, 0.1093], ["Ga", 0.0, 0.0, 0.1093], ["Ga", 0.1667, 0.3333, 0.1093], ["Ga", 0.3333, 0.6667, 0.1093], ["Ga", 0.3333, 0.1667, 0.1093], ["Ga", 0.5, 0.5, 0.1093], ["Ga", 0.6667, 0.8333, 0.1093], ["Ga", 0.5, 0.0, 0.1093], ["Ga", 0.6667, 0.3333, 0.1093], ["Ga", 0.8333, 0.6667, 0.1093], ["Ga", 0.8333, 0.1667, 0.1093], ["N", 0.1667, 0.6667, 0.1227], ["N", 0.3333, 1.0, 0.1227], ["N", 0.1667, 0.1667, 0.1227], ["N", 0.3333, 0.5, 0.1227], ["N", 0.5, 0.8333, 0.1227], ["N", 0.5, 0.3333, 0.1227], ["N", 0.6667, 0.6667, 0.1227], ["N", 0.8333, 1.0, 0.1227], ["N", 0.6667, 0.1667, 0.1227], ["N", 0.8333, 0.5, 0.1227], ["N", 0.0, 0.8333, 0.1227], ["N", 1.0, 0.3333, 0.1227], ["Ga", 0.1667, 0.6667, 0.1639], ["Ga", 0.3333, 1.0, 0.1639], ["Ga", 0.1667, 0.1667, 0.1639], ["Ga", 0.3333, 0.5, 0.1639], ["Ga", 0.5, 0.8333, 0.1639], ["Ga", 0.5, 0.3333, 0.1639], ["Ga", 0.6667, 0.6667, 0.1639], ["Ga", 0.8333, 1.0, 0.1639], ["Ga", 0.6667, 0.1667, 0.1639], ["Ga", 0.8333, 0.5, 0.1639], ["Ga", 0.0, 0.8333, 0.1639], ["Ga", 1.0, 0.3333, 0.1639], ["N", 0.0, 0.5, 0.1774], ["N", 0.1667, 0.8333, 0.1774], ["N", 0.0, 0.0, 0.1774], ["N", 0.1667, 0.3333, 0.1774], ["N", 0.3333, 0.6667, 0.1774], ["N", 0.3333, 0.1667, 0.1774], ["N", 0.5, 0.5, 0.1774], ["N", 0.6667, 0.8333, 0.1774], ["N", 0.5, 0.0, 0.1774], ["N", 0.6667, 0.3333, 0.1774], ["N", 0.8333, 0.6667, 0.1774], ["N", 0.8333, 0.1667, 0.1774], ["Ga", 0.0, 0.5, 0.2185], ["Ga", 0.1667, 0.8333, 0.2185], ["Ga", 0.0, 0.0, 0.2185], ["Ga", 0.1667, 0.3333, 0.2185], ["Ga", 0.3333, 0.6667, 0.2185], ["Ga", 0.3333, 0.1667, 0.2185], ["Ga", 0.5, 0.5, 0.2185], ["Ga", 0.6667, 0.8333, 0.2185], ["Ga", 0.5, 0.0, 0.2185], ["Ga", 0.6667, 0.3333, 0.2185], ["Ga", 0.8333, 0.6667, 0.2185], ["Ga", 0.8333, 0.1667, 0.2185], ["N", 0.1667, 0.6667, 0.232], ["N", 0.3333, 1.0, 0.232], ["N", 0.1667, 0.1667, 0.232], ["N", 0.3333, 0.5, 0.232], ["N", 0.5, 0.8333, 0.232], ["N", 0.5, 0.3333, 0.232], ["N", 0.6667, 0.6667, 0.232], ["N", 0.8333, 1.0, 0.232], ["N", 0.6667, 0.1667, 0.232], ["N", 0.8333, 0.5, 0.232], ["N", 0.0, 0.8333, 0.232], ["N", 1.0, 0.3333, 0.232], ["H", 0.3333, 1.0, 0.2534], ["H", 0.1667, 0.1667, 0.2534], ["H", 0.3333, 0.5, 0.2534], ["H", 0.5, 0.8333, 0.2534], ["H", 0.6667, 0.6667, 0.2534], ["H", 0.6667, 0.1667, 0.2534], ["H", 0.8333, 0.5, 0.2534], ["H", 0.0, 0.8333, 0.2534], ["H", 1.0, 0.3333, 0.2534], ["O", 0.3066, 0.7852, 0.7827], ["O", 0.2886, 0.7709, 0.6904], ["O", 0.4832, 0.5188, 0.6338], ["O", 0.2675, 0.9755, 0.6374], ["Si", 0.3003, 0.1173, 0.7127], ["O", 0.8319, 0.5789, 0.8946], ["O", 0.3369, 0.4622, 0.836], ["O", 0.111, 0.2121, 0.8285], ["Lu", 0.1338, 0.3052, 0.7432], ["O", 0.8987, 0.1998, 0.6262], ["O", 0.1786, 0.1288, 0.9175], ["O", 0.1211, 0.8612, 0.7906], ["O", 0.8039, 0.1643, 0.9593], ["O", 0.5281, 0.8234, 0.6727], ["Si", 0.3311, 0.16, 0.9265], ["Si", 0.6247, 0.6809, 0.8024], ["Si", 0.2486, 0.3446, 0.8125], ["Si", 0.6412, 0.5586, 0.6508], ["Si", 0.1624, 0.8036, 0.6978], ["Si", 0.9875, 0.8377, 0.951], ["Si", 0.8839, 0.3375, 0.6382], ["O", 0.5543, 0.9201, 0.7607], ["Si", 0.8173, 0.0432, 0.7074], ["O", 0.2375, 0.1911, 0.7311], ["Si", 0.3776, 0.1267, 0.6523], ["O", 0.0584, 0.6289, 0.7591], ["O", 0.6573, 0.7957, 0.9637], ["O", 0.81, 0.3845, 0.8587], ["O", 0.5294, 0.7103, 0.8244], ["O", 0.3833, 0.0519, 0.9199], ["O", 0.6084, 0.7179, 0.7696], ["O", 0.1361, 0.481, 0.7257], ["O", 0.867, 0.1775, 0.8538], ["Si", 0.0989, 0.8896, 0.6423], ["O", 0.0136, 0.9134, 0.8436], ["Si", 0.6686, 0.8438, 0.6587], ["O", 0.9542, 0.8287, 0.9173], ["O", 0.1947, 0.5491, 0.9157], ["O", 0.8963, 0.0771, 0.9166], ["Si", 0.1282, 0.4612, 0.9445], ["O", 0.8685, 0.4064, 0.7281], ["O", 0.0384, 0.6539, 0.7078], ["Lu", 0.0165, 0.1625, 0.6591], ["O", 0.0711, 0.6115, 0.8108], ["O", 0.3501, 0.0493, 0.8404], ["Si", 0.7802, 0.122, 0.9268], ["O", 0.7444, 0.1406, 0.713], ["O", 0.4753, 0.1877, 0.7199], ["O", 0.8024, 0.2417, 0.9033], ["O", 0.8527, 0.6269, 0.8401], ["O", 0.9223, 0.2197, 0.7554], ["O", 0.5728, 0.267, 0.818], ["Si", 0.447, 0.9352, 0.7818], ["Si", 0.1226, 0.5796, 0.8397], ["O", 0.7816, 0.7822, 0.8134], ["Si", 0.3555, 0.6643, 0.9079], ["O", 0.4647, 0.7165, 0.7229], ["O", 0.1003, 0.3034, 0.9379], ["O", 0.8568, 0.6947, 0.9637], ["Lu", 0.1798, 0.024, 0.8187], ["Si", 0.5211, 0.3608, 0.9502], ["O", 0.6159, 0.0095, 0.9211], ["O", 0.4189, 0.639, 0.879], ["O", 0.6882, 0.7103, 0.665], ["O", 0.4367, 0.9329, 0.9625], ["Si", 0.59, 0.8118, 0.7454], ["O", 0.8796, 0.3134, 0.6711], ["O", 0.3325, 0.6421, 0.6265], ["O", 0.9946, 0.9802, 0.9626], ["Si", 0.3978, 0.7132, 0.692], ["O", 0.2392, 0.5013, 0.9713], ["Si", 0.5105, 0.1105, 0.8333], ["O", 0.4431, 0.6454, 0.9328], ["Si", 0.3987, 0.624, 0.8452], ["Si", 0.7697, 0.2309, 0.8697], ["O", 0.2162, 0.3858, 0.783], ["Si", 0.5116, 0.3502, 0.8007], ["Si", 0.1373, 0.7275, 0.7858], ["O", 0.5285, 0.5063, 0.9625], ["O", 0.2327, 0.9468, 0.7164], ["Si", 0.0328, 0.5408, 0.7306], ["O", 0.7951, 0.9866, 0.6737], ["O", 0.2019, 0.36, 0.6343], ["O", 0.0115, 0.4791, 0.6262], ["O", 0.5814, 0.5166, 0.8048], ["O", 0.6728, 0.6529, 0.9189], ["O", 0.5194, 0.3292, 0.7671], ["O", 0.0033, 0.477, 0.9578], ["Si", 0.5858, 0.6626, 0.9443], ["O", 0.3418, 0.266, 0.8079], ["O", 0.2914, 0.148, 0.6787], ["Si", 0.8151, 0.7142, 0.9011], ["O", 0.6473, 0.3458, 0.9613], ["O", 0.5253, 0.0041, 0.8111], ["O", 0.3981, 0.2335, 0.6273], ["O", 0.2895, 0.6772, 0.8396], ["O", 0.7363, 0.9054, 0.7273], ["O", 0.3402, 0.5572, 0.6769], ["Si", 0.8113, 0.2485, 0.7411], ["Si", 0.8843, 0.5486, 0.8654], ["O", 0.0981, 0.2534, 0.8829], ["O", 0.1349, 0.8464, 0.9598], ["O", 0.0524, 0.6115, 0.8662], ["O", 0.41, 0.0505, 0.7683], ["O", 0.6791, 0.8773, 0.626], ["O", 0.7332, 0.3146, 0.628], ["O", 0.6335, 0.4462, 0.6724], ["O", 0.6101, 0.1287, 0.86], ["O", 0.4621, 0.3194, 0.9182], ["O", 0.0756, 0.8396, 0.6742], ["Lu", 0.6774, 0.2877, 0.684], ["O", 0.3687, 0.8158, 0.9099], ["Si", 0.5187, 0.1963, 0.7534], ["Si", 0.0641, 0.1838, 0.9142], ["Si", 0.3326, 0.5177, 0.6437], ["O", 0.513, 0.1265, 0.6631], ["O", 0.0328, 0.9937, 0.633], ["O", 0.786, 0.7725, 0.872], ["Si", 0.4531, 0.9549, 0.9291], ["Si", 0.8634, 0.78, 0.842], ["O", 0.3658, 0.2152, 0.9614], ["Si", 0.0356, 0.2612, 0.8527], ["O", 0.6724, 0.2179, 0.7576], ["O", 0.0474, 0.7607, 0.6208], ["O", 0.7311, 0.5741, 0.623], ["O", 0.9856, 0.1412, 0.7038], ["O", 0.0808, 0.417, 0.842]]}, "structure_after_r2scan": {"lattice_angstrom": [[9.567, 5.524, 0.0], [-9.567, 5.524, 0.0], [0.0, 0.0, 47.54]], "sites_fractional": [["Ga", 0.0058, 0.5031, 0.5897], ["Ga", 0.1591, 0.8313, 0.5899], ["Ga", 0.0022, 0.9994, 0.5908], ["Ga", 0.1714, 0.3373, 0.5923], ["Ga", 0.3351, 0.6643, 0.5899], ["Ga", 0.3408, 0.1745, 0.5898], ["Ga", 0.5166, 0.5053, 0.5924], ["Ga", 0.67, 0.8369, 0.5891], ["Ga", 0.5029, 0.0026, 0.5841], ["Ga", 0.6761, 0.3435, 0.5944], ["Ga", 0.8387, 0.6645, 0.5933], ["Ga", 0.8413, 0.1684, 0.587], ["N", 0.1712, 0.6717, 0.5772], ["N", 0.3333, 0.0008, 0.5771], ["N", 0.1686, 0.1692, 0.5785], ["N", 0.3418, 0.4986, 0.5776], ["N", 0.4999, 0.8337, 0.5764], ["N", 0.5101, 0.3378, 0.5772], ["N", 0.6742, 0.6743, 0.5768], ["N", 0.8387, 0.0011, 0.5763], ["N", 0.6712, 0.1701, 0.577], ["N", 0.839, 0.5021, 0.577], ["N", 0.001, 0.8397, 0.575], ["N", 0.0097, 0.3377, 0.5756], ["Ga", 0.1668, 0.6673, 0.5358], ["Ga", 0.3316, 0.9999, 0.5352], ["Ga", 0.166, 0.1672, 0.5364], ["Ga", 0.3346, 0.4985, 0.5364], ["Ga", 0.4997, 0.8319, 0.5349], ["Ga", 0.5027, 0.3353, 0.5362], ["Ga", 0.6679, 0.6669, 0.5361], ["Ga", 0.8346, 0.9995, 0.5353], ["Ga", 0.6684, 0.1696, 0.5353], ["Ga", 0.8335, 0.5005, 0.5363], ["Ga", 0.9989, 0.8337, 0.5351], ["Ga", 0.0028, 0.3351, 0.5352], ["N", 0.0, 0.5, 0.5221], ["N", 0.1667, 0.8333, 0.5221], ["N", 0.0, 0.0, 0.5221], ["N", 0.1667, 0.3333, 0.5221], ["N", 0.3333, 0.6667, 0.5221], ["N", 0.3333, 0.1667, 0.5221], ["N", 0.5, 0.5, 0.5221], ["N", 0.6667, 0.8333, 0.5221], ["N", 0.5, 0.0, 0.5221], ["N", 0.6667, 0.3333, 0.5221], ["N", 0.8333, 0.6667, 0.5221], ["N", 0.8333, 0.1667, 0.5221], ["Ga", 0.0, 0.5, 0.4809], ["Ga", 0.1667, 0.8333, 0.4809], ["Ga", 0.0, 0.0, 0.4809], ["Ga", 0.1667, 0.3333, 0.4809], ["Ga", 0.3333, 0.6667, 0.4809], ["Ga", 0.3333, 0.1667, 0.4809], ["Ga", 0.5, 0.5, 0.4809], ["Ga", 0.6667, 0.8333, 0.4809], ["Ga", 0.5, 0.0, 0.4809], ["Ga", 0.6667, 0.3333, 0.4809], ["Ga", 0.8333, 0.6667, 0.4809], ["Ga", 0.8333, 0.1667, 0.4809], ["N", 0.1667, 0.6667, 0.4675], ["N", 0.3333, 1.0, 0.4675], ["N", 0.1667, 0.1667, 0.4675], ["N", 0.3333, 0.5, 0.4675], ["N", 0.5, 0.8333, 0.4675], ["N", 0.5, 0.3333, 0.4675], ["N", 0.6667, 0.6667, 0.4675], ["N", 0.8333, 1.0, 0.4675], ["N", 0.6667, 0.1667, 0.4675], ["N", 0.8333, 0.5, 0.4675], ["N", 0.0, 0.8333, 0.4675], ["N", 1.0, 0.3333, 0.4675], ["Ga", 0.1667, 0.6667, 0.4263], ["Ga", 0.3333, 1.0, 0.4263], ["Ga", 0.1667, 0.1667, 0.4263], ["Ga", 0.3333, 0.5, 0.4263], ["Ga", 0.5, 0.8333, 0.4263], ["Ga", 0.5, 0.3333, 0.4263], ["Ga", 0.6667, 0.6667, 0.4263], ["Ga", 0.8333, 1.0, 0.4263], ["Ga", 0.6667, 0.1667, 0.4263], ["Ga", 0.8333, 0.5, 0.4263], ["Ga", 0.0, 0.8333, 0.4263], ["Ga", 1.0, 0.3333, 0.4263], ["N", 0.0, 0.5, 0.4128], ["N", 0.1667, 0.8333, 0.4128], ["N", 0.0, 0.0, 0.4128], ["N", 0.1667, 0.3333, 0.4128], ["N", 0.3333, 0.6667, 0.4128], ["N", 0.3333, 0.1667, 0.4128], ["N", 0.5, 0.5, 0.4128], ["N", 0.6667, 0.8333, 0.4128], ["N", 0.5, 0.0, 0.4128], ["N", 0.6667, 0.3333, 0.4128], ["N", 0.8333, 0.6667, 0.4128], ["N", 0.8333, 0.1667, 0.4128], ["Ga", 0.0, 0.5, 0.3717], ["Ga", 0.1667, 0.8333, 0.3717], ["Ga", 0.0, 0.0, 0.3717], ["Ga", 0.1667, 0.3333, 0.3717], ["Ga", 0.3333, 0.6667, 0.3717], ["Ga", 0.3333, 0.1667, 0.3717], ["Ga", 0.5, 0.5, 0.3717], ["Ga", 0.6667, 0.8333, 0.3717], ["Ga", 0.5, 0.0, 0.3717], ["Ga", 0.6667, 0.3333, 0.3717], ["Ga", 0.8333, 0.6667, 0.3717], ["Ga", 0.8333, 0.1667, 0.3717], ["N", 0.1667, 0.6667, 0.3582], ["N", 0.3333, 1.0, 0.3582], ["N", 0.1667, 0.1667, 0.3582], ["N", 0.3333, 0.5, 0.3582], ["N", 0.5, 0.8333, 0.3582], ["N", 0.5, 0.3333, 0.3582], ["N", 0.6667, 0.6667, 0.3582], ["N", 0.8333, 1.0, 0.3582], ["N", 0.6667, 0.1667, 0.3582], ["N", 0.8333, 0.5, 0.3582], ["N", 0.0, 0.8333, 0.3582], ["N", 1.0, 0.3333, 0.3582], ["H", 0.3333, 1.0, 0.3367], ["H", 0.1667, 0.1667, 0.3367], ["H", 0.3333, 0.5, 0.3367], ["H", 0.5, 0.8333, 0.3367], ["H", 0.6667, 0.6667, 0.3367], ["H", 0.6667, 0.1667, 0.3367], ["H", 0.8333, 0.5, 0.3367], ["H", 0.0, 0.8333, 0.3367], ["H", 1.0, 0.3333, 0.3367], ["Ga", 0.995, 0.4959, 0.9968], ["Ga", 0.1618, 0.8335, 0.9972], ["Ga", 0.9955, 0.9974, 0.0001], ["Ga", 0.1712, 0.3476, 0.0008], ["Ga", 0.3236, 0.6527, 0.0002], ["Ga", 0.3294, 0.1656, 0.0015], ["Ga", 0.5041, 0.5013, 0.0047], ["Ga", 0.6642, 0.8284, 0.0014], ["Ga", 0.4899, 0.9887, 0.9983], ["Ga", 0.665, 0.3305, 0.9995], ["Ga", 0.8357, 0.6673, 0.0015], ["Ga", 0.8261, 0.1619, 0.9971], ["N", 0.1623, 0.665, 0.0115], ["N", 0.3282, 0.9987, 0.0127], ["N", 0.1643, 0.1723, 0.0119], ["N", 0.3401, 0.5006, 0.0166], ["N", 0.4926, 0.8246, 0.013], ["N", 0.4981, 0.3305, 0.0142], ["N", 0.6693, 0.6654, 0.0155], ["N", 0.8287, 0.9994, 0.0129], ["N", 0.6583, 0.1599, 0.0119], ["N", 0.832, 0.4956, 0.0128], ["N", 0.0013, 0.8351, 0.0151], ["N", 0.9944, 0.3289, 0.0123], ["Ga", 0.1653, 0.6669, 0.0534], ["Ga", 0.3322, 0.9988, 0.054], ["Ga", 0.1659, 0.1675, 0.054], ["Ga", 0.334, 0.5005, 0.0564], ["Ga", 0.4986, 0.8321, 0.0541], ["Ga", 0.5003, 0.3325, 0.0552], ["Ga", 0.6681, 0.6674, 0.0557], ["Ga", 0.833, 0.0007, 0.054], ["Ga", 0.6654, 0.1652, 0.0535], ["Ga", 0.8338, 0.4994, 0.054], ["Ga", 0.0009, 0.8338, 0.0549], ["Ga", 0.9981, 0.3324, 0.0537], ["N", 0.0, 0.5, 0.0681], ["N", 0.1667, 0.8333, 0.0681], ["N", 0.0, 0.0, 0.0681], ["N", 0.1667, 0.3333, 0.0681], ["N", 0.3333, 0.6667, 0.0681], ["N", 0.3333, 0.1667, 0.0681], ["N", 0.5, 0.5, 0.0681], ["N", 0.6667, 0.8333, 0.0681], ["N", 0.5, 0.0, 0.0681], ["N", 0.6667, 0.3333, 0.0681], ["N", 0.8333, 0.6667, 0.0681], ["N", 0.8333, 0.1667, 0.0681], ["Ga", 0.0, 0.5, 0.1093], ["Ga", 0.1667, 0.8333, 0.1093], ["Ga", 0.0, 0.0, 0.1093], ["Ga", 0.1667, 0.3333, 0.1093], ["Ga", 0.3333, 0.6667, 0.1093], ["Ga", 0.3333, 0.1667, 0.1093], ["Ga", 0.5, 0.5, 0.1093], ["Ga", 0.6667, 0.8333, 0.1093], ["Ga", 0.5, 0.0, 0.1093], ["Ga", 0.6667, 0.3333, 0.1093], ["Ga", 0.8333, 0.6667, 0.1093], ["Ga", 0.8333, 0.1667, 0.1093], ["N", 0.1667, 0.6667, 0.1227], ["N", 0.3333, 1.0, 0.1227], ["N", 0.1667, 0.1667, 0.1227], ["N", 0.3333, 0.5, 0.1227], ["N", 0.5, 0.8333, 0.1227], ["N", 0.5, 0.3333, 0.1227], ["N", 0.6667, 0.6667, 0.1227], ["N", 0.8333, 1.0, 0.1227], ["N", 0.6667, 0.1667, 0.1227], ["N", 0.8333, 0.5, 0.1227], ["N", 0.0, 0.8333, 0.1227], ["N", 1.0, 0.3333, 0.1227], ["Ga", 0.1667, 0.6667, 0.1639], ["Ga", 0.3333, 1.0, 0.1639], ["Ga", 0.1667, 0.1667, 0.1639], ["Ga", 0.3333, 0.5, 0.1639], ["Ga", 0.5, 0.8333, 0.1639], ["Ga", 0.5, 0.3333, 0.1639], ["Ga", 0.6667, 0.6667, 0.1639], ["Ga", 0.8333, 1.0, 0.1639], ["Ga", 0.6667, 0.1667, 0.1639], ["Ga", 0.8333, 0.5, 0.1639], ["Ga", 0.0, 0.8333, 0.1639], ["Ga", 1.0, 0.3333, 0.1639], ["N", 0.0, 0.5, 0.1774], ["N", 0.1667, 0.8333, 0.1774], ["N", 0.0, 0.0, 0.1774], ["N", 0.1667, 0.3333, 0.1774], ["N", 0.3333, 0.6667, 0.1774], ["N", 0.3333, 0.1667, 0.1774], ["N", 0.5, 0.5, 0.1774], ["N", 0.6667, 0.8333, 0.1774], ["N", 0.5, 0.0, 0.1774], ["N", 0.6667, 0.3333, 0.1774], ["N", 0.8333, 0.6667, 0.1774], ["N", 0.8333, 0.1667, 0.1774], ["Ga", 0.0, 0.5, 0.2185], ["Ga", 0.1667, 0.8333, 0.2185], ["Ga", 0.0, 0.0, 0.2185], ["Ga", 0.1667, 0.3333, 0.2185], ["Ga", 0.3333, 0.6667, 0.2185], ["Ga", 0.3333, 0.1667, 0.2185], ["Ga", 0.5, 0.5, 0.2185], ["Ga", 0.6667, 0.8333, 0.2185], ["Ga", 0.5, 0.0, 0.2185], ["Ga", 0.6667, 0.3333, 0.2185], ["Ga", 0.8333, 0.6667, 0.2185], ["Ga", 0.8333, 0.1667, 0.2185], ["N", 0.1667, 0.6667, 0.232], ["N", 0.3333, 1.0, 0.232], ["N", 0.1667, 0.1667, 0.232], ["N", 0.3333, 0.5, 0.232], ["N", 0.5, 0.8333, 0.232], ["N", 0.5, 0.3333, 0.232], ["N", 0.6667, 0.6667, 0.232], ["N", 0.8333, 1.0, 0.232], ["N", 0.6667, 0.1667, 0.232], ["N", 0.8333, 0.5, 0.232], ["N", 0.0, 0.8333, 0.232], ["N", 1.0, 0.3333, 0.232], ["H", 0.3333, 1.0, 0.2534], ["H", 0.1667, 0.1667, 0.2534], ["H", 0.3333, 0.5, 0.2534], ["H", 0.5, 0.8333, 0.2534], ["H", 0.6667, 0.6667, 0.2534], ["H", 0.6667, 0.1667, 0.2534], ["H", 0.8333, 0.5, 0.2534], ["H", 0.0, 0.8333, 0.2534], ["H", 1.0, 0.3333, 0.2534], ["O", 0.2809, 0.7642, 0.7829], ["O", 0.2705, 0.7564, 0.6896], ["O", 0.4585, 0.5011, 0.6359], ["O", 0.2279, 0.9419, 0.6335], ["Si", 0.2761, 0.0925, 0.7117], ["O", 0.8117, 0.5655, 0.8953], ["O", 0.3083, 0.442, 0.8366], ["O", 0.084, 0.1919, 0.8292], ["Lu", 0.1055, 0.2802, 0.7432], ["O", 0.8838, 0.1876, 0.6251], ["O", 0.1667, 0.1234, 0.9177], ["O", 0.0951, 0.8406, 0.79], ["O", 0.7864, 0.1516, 0.9597], ["O", 0.5097, 0.7953, 0.6729], ["Si", 0.3192, 0.1537, 0.9268], ["Si", 0.5975, 0.6587, 0.8024], ["Si", 0.2219, 0.3232, 0.8132], ["Si", 0.6131, 0.5315, 0.6507], ["Si", 0.1406, 0.7828, 0.6976], ["Si", 0.9766, 0.8288, 0.9507], ["Si", 0.8728, 0.3233, 0.6383], ["O", 0.5296, 0.9003, 0.761], ["Si", 0.7916, 0.021, 0.7081], ["O", 0.2147, 0.1704, 0.7292], ["Si", 0.3462, 0.0923, 0.6502], ["O", 0.0315, 0.6088, 0.7586], ["O", 0.6405, 0.7865, 0.9644], ["O", 0.7817, 0.3641, 0.86], ["O", 0.5008, 0.689, 0.8237], ["O", 0.3703, 0.0437, 0.9213], ["O", 0.5817, 0.6956, 0.7696], ["O", 0.111, 0.4589, 0.7262], ["O", 0.8406, 0.1568, 0.8546], ["Si", 0.0596, 0.8656, 0.6422], ["O", 0.9898, 0.8872, 0.8433], ["Si", 0.6521, 0.8209, 0.6587], ["O", 0.9401, 0.8185, 0.9171], ["O", 0.1798, 0.5353, 0.9156], ["O", 0.8791, 0.0627, 0.9176], ["Si", 0.1153, 0.4508, 0.9447], ["O", 0.844, 0.3863, 0.7273], ["O", 0.0181, 0.6316, 0.7069], ["Lu", 0.99, 0.1522, 0.6606], ["O", 0.0449, 0.5916, 0.8104], ["O", 0.3241, 0.0267, 0.8407], ["Si", 0.7609, 0.1055, 0.9273], ["O", 0.7183, 0.1195, 0.7123], ["O", 0.4502, 0.1644, 0.7189], ["O", 0.7767, 0.2216, 0.9037], ["O", 0.8198, 0.6022, 0.8406], ["O", 0.8932, 0.198, 0.7553], ["O", 0.5463, 0.2455, 0.818], ["Si", 0.421, 0.9147, 0.7817], ["Si", 0.0947, 0.56, 0.8396], ["O", 0.7536, 0.7606, 0.8137], ["Si", 0.3386, 0.654, 0.9076], ["O", 0.4382, 0.6967, 0.7233], ["O", 0.0816, 0.2907, 0.9386], ["O", 0.8468, 0.6875, 0.964], ["Lu", 0.1549, 0.0036, 0.8185], ["Si", 0.5106, 0.3561, 0.9499], ["O", 0.5967, 0.9897, 0.9225], ["O", 0.4001, 0.6274, 0.8787], ["O", 0.6778, 0.6892, 0.664], ["O", 0.4179, 0.9174, 0.9635], ["Si", 0.5637, 0.7908, 0.7458], ["O", 0.8716, 0.2873, 0.6708], ["O", 0.315, 0.6302, 0.6273], ["O", 0.9851, 0.9718, 0.9626], ["Si", 0.3753, 0.6936, 0.6922], ["O", 0.2295, 0.4935, 0.971], ["Si", 0.4845, 0.0892, 0.8333], ["O", 0.4295, 0.6395, 0.9324], ["Si", 0.3723, 0.6054, 0.8451], ["Si", 0.7427, 0.21, 0.8702], ["O", 0.1874, 0.3593, 0.7833], ["Si", 0.4846, 0.3279, 0.8006], ["Si", 0.1116, 0.707, 0.7854], ["O", 0.5151, 0.4999, 0.9625], ["O", 0.2076, 0.9232, 0.7168], ["Si", 0.0076, 0.5192, 0.7304], ["O", 0.7737, 0.9652, 0.6744], ["O", 0.1823, 0.3477, 0.6341], ["O", 0.9956, 0.4693, 0.6272], ["O", 0.5535, 0.4942, 0.8048], ["O", 0.6604, 0.646, 0.9197], ["O", 0.4886, 0.3047, 0.7669], ["O", 0.9932, 0.47, 0.9585], ["Si", 0.5709, 0.6562, 0.9444], ["O", 0.3162, 0.2458, 0.8088], ["O", 0.2643, 0.1126, 0.6772], ["Si", 0.7998, 0.7039, 0.9011], ["O", 0.6363, 0.3417, 0.9614], ["O", 0.4993, 0.9835, 0.811], ["O", 0.3746, 0.2082, 0.627], ["O", 0.2615, 0.6567, 0.8402], ["O", 0.7103, 0.8841, 0.7278], ["O", 0.311, 0.5362, 0.6777], ["Si", 0.7848, 0.2291, 0.7405], ["Si", 0.8571, 0.5288, 0.8658], ["O", 0.075, 0.24, 0.8833], ["O", 0.1241, 0.8379, 0.9597], ["O", 0.0252, 0.5934, 0.866], ["O", 0.3845, 0.0294, 0.7677], ["O", 0.6637, 0.8592, 0.6264], ["O", 0.7189, 0.3016, 0.6306], ["O", 0.6088, 0.4195, 0.672], ["O", 0.583, 0.1077, 0.8603], ["O", 0.4505, 0.3121, 0.9181], ["O", 0.0547, 0.8217, 0.6741], ["Lu", 0.6512, 0.2559, 0.6803], ["O", 0.347, 0.8033, 0.9105], ["Si", 0.4925, 0.175, 0.7526], ["Si", 0.0465, 0.172, 0.9147], ["Si", 0.3105, 0.5033, 0.6444], ["O", 0.4817, 0.0892, 0.6603], ["O", 0.0075, 0.9798, 0.6333], ["O", 0.7658, 0.759, 0.8722], ["Si", 0.4345, 0.941, 0.9299], ["Si", 0.8368, 0.7579, 0.8418], ["O", 0.3556, 0.2112, 0.9616], ["Si", 0.009, 0.2429, 0.8531], ["O", 0.6467, 0.1994, 0.7571], ["O", 0.9909, 0.7324, 0.6215], ["O", 0.6847, 0.5344, 0.6201], ["O", 0.9601, 0.1195, 0.7054], ["O", 0.0516, 0.3972, 0.8421]]}, "definitions": "The barrier for holes is the channel's valence edge less the insulator's, and that for electrons is the insulator's conduction edge less the channel's. By our own rule, the glass's valence edge passes over one filled level for every 20 anions, which in oxides usually puts it 0.2 to 0.7 eV under the highest, and with nitrogen can put it further. Its conduction edge passes over up to as many empty levels that are spread over fewer than ten atoms.", "run_times": ["r²SCAN and HSE06 on the channel's crystal (4 atoms): 11 s on 16 vCPUs (Intel Xeon).", "melt, quench and vibrations of the glass with PET-MAD, 6 runs (115 atoms): 2,272 to 2,447 s each on 4 vCPUs (AMD EPYC).", "r²SCAN relaxation of the glass in the DFT code, 6 runs (115 atoms): 280 to 426 s each on 16 vCPUs (AMD EPYC, Intel Xeon).", "levels of the glass in the DFT code, once with HSE06 and twice with dielectric-dependent PBE0, 6 runs (115 atoms): 407 to 612 s each on 16 vCPUs (AMD EPYC, Intel Xeon).", "melt and quench of the insulator on the channel with PET-MAD, 10 runs (295 atoms): 1,513 to 5,399 s each on 16 vCPUs (AMD EPYC).", "r²SCAN relaxation of the stack in the DFT code, 10 runs (385 atoms): 357 to 681 s each on 16 vCPUs (AMD EPYC, Intel Xeon)."]}